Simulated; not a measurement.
{"formula": "Ag3VTe4", "space_group": "Pmn2_1", "property": "Bader charges", "method": {"name": "r²SCAN+rVV10, with Bader's analysis of the density", "program": "our DFT code", "known_error": "In our tests on over 100 crystals, our DFT code's and VASP's mean charges of an element differed by 0.01 e in the median, and by about 0.3 e at most, in perchlorates, where our DFT code's match a calculation with all the electrons."}, "notes": ["A Bader charge is not an oxidation state: in a salt it's usually smaller, and in an alloy it also counts how the atoms share the space.", "Our own script averages the atoms' charges, and gives any maximum of the density on a bond between two like atoms of a non-metal or metalloid to those atoms.", "The values leave out spin–orbit coupling.", "The remaining notes are on the crystal's structure and ground state.", "r²SCAN+rVV10 puts Cu's and Ag's filled d levels too high, so such a compound's gap is typically 0.6 to 1.1 eV too narrow, and can close."], "values": {"mean_charges_e": {"Ag": 0.17, "V": 1.18, "Te": -0.42}, "mean_basin_volumes_Å3": {"Ag": 24.6, "V": 13.1, "Te": 38.5}}, "structure": {"cell": {"a": 8.618, "b": 7.554, "c": 7.394}, "sites": [["Ag", "2a", 0, 0.153, 0], ["Ag", "4b", 0.2493, 0.3245, 0.494], ["V", "2a", 0, 0.8243, 0.5118], ["Te", "2a", 0, 0.1346, 0.6284], ["Te", "2a", 0, 0.8262, 0.175], ["Te", "4b", 0.2395, 0.6685, 0.6235]], "relaxed_in": "r²SCAN+rVV10", "starting_structure": "a calculated one from the Alexandria database"}, "ground_state": {"method": "r²SCAN+rVV10", "program": "our DFT code", "energy_above_hull_meV_per_atom": 161, "magnetic_order": "none"}, "notes_on_the_results": {"notes": ["The remaining notes are on the crystal's structure and ground state.", "Another structure of this formula, one built by analogy with a form of Cu₃VTe₄, in space group P-43m, lies 56 meV per atom below the crystal."]}, "run_times": {"this_property": ["Our DFT code, r²SCAN+rVV10 single point with Bader charges (16 atoms, 96 k-points): 19 s on 16 vCPUs (AMD EPYC)."]}}